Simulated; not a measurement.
{"formula": "Sr3CaMn3TiO12", "space_group": "Pma2", "property": "relaxed structure and formation energy", "method": {"name": "r²SCAN+U (U = 1.7 eV on Mn and 1.4 eV on Ti)", "program": "dft", "known_error": "On oxides and halides with a U in our tests, it missed measured formation enthalpies by 0.03 eV per atom and volumes by 1% on average. Its competing phases and elements may have used any of our builds. Put on one zero, their energies agreed within 0.13 meV per atom in nine of ten, but about one magnetic run in fifty ended in another state."}, "notes": ["The hull is built from a list of measured and predicted phases of these elements, in the same method. Most of those were relaxed by a learned potential and then loosely by DFT, which in a few left the potential's cell as it was.", "The energies of the metals with a U, and of O₂, F₂ and Cl₂, each have a shift that is fitted to measured formation enthalpies.", "A label such as Sr1 counts that element's sites, in the structure's order.", "The formation energy is relative to fcc Sr (ferromagnetic in r²SCAN, unlike the real metal; the moments lower that metal by about 8 meV per Sr atom), fcc Ca, Mn's fitted energy, Ti's fitted energy and O₂'s fitted energy.", "In our tests on oxides, the gap in r²SCAN with a U missed measured ones by 0.5 eV on average, and was about as often too wide as too narrow.", "r²SCAN+U can choose the wrong magnetic order, or give one to a crystal that really has none."], "caution": "Some of these results are doubtful; see the notes after them.", "values": {"formation_energy_eV_per_atom": -2.746, "energy_above_hull_meV_per_atom": 35, "band_gap_eV": 0.87, "density_g_per_cm3": 5.31, "volume_Å3_per_atom": 11.06, "magnetic_order": "antiferromagnetic", "kind_of_order_is_decided_in_this_method": true, "net_moment_μB_per_formula_unit": 0.0, "dimensions_of_bonding": 3, "is_polar": true, "nearest_neighbours_Å": {"Mn–O": 1.87, "Ti–O": 1.92, "Ca–O": 2.47, "Sr–O": 2.55}, "neighbours": {"Sr1, Sr2 and Sr3": "12 O at 2.55 to 2.94 Å [SrO₁₂ cuboctahedron]", "Ca": "12 O at 2.47 to 2.88 Å [CaO₁₂ cuboctahedron]", "Mn1, Mn2 and Mn3": "6 O at 1.87 to 1.94 Å [MnO₆ octahedron]", "Ti": "6 O at 1.92 to 1.97 Å [TiO₆ octahedron]", "O1": "2 Mn at 1.90 Å (180° apart), 2 Ca at 2.66 Å and 2 Sr at 2.67 Å", "O2": "2 Mn at 1.92 and 1.94 Å (180° apart) and 4 Sr (2 at 2.67 and 2 at 2.68 Å)", "O3": "1 Mn at 1.89 Å, 1 Ti at 1.97 Å (Mn–O–Ti 180°) and 4 Sr at 2.70 Å", "O4": "1 Mn at 1.87 Å, 1 Ti at 1.93 Å (Mn–O–Ti 180°), 2 Sr at 2.70 Å and 2 Ca at 2.71 Å", "O5": "2 Ti at 1.92 Å (166° apart), 1 Ca at 2.55 Å and 3 Sr (1 at 2.60, 1 at 2.86 and 1 at 2.93 Å)", "O6 and O8": "2 Mn at 1.91 Å (170 to 171° apart), 3 Sr at 2.55 to 2.81 Å and 1 Ca at 2.75 to 2.81 Å", "O7 and O10": "2 Mn at 1.90 to 1.92 Å (163 to 168° apart), 1 Ca at 2.47 to 2.50 Å and 3 Sr at 2.57 to 2.94 Å", "O9": "1 Mn at 1.87 Å, 1 Ti at 1.95 Å (Mn–O–Ti 167°), 3 Sr (2 at 2.57 and 1 at 2.87 Å) and 1 Ca at 2.88 Å"}, "shortest_distances_of_other_pairs_Å": {"Ca–Mn": 3.25, "Sr–Mn": 3.27, "Sr–Ti": 3.31, "Ca–Ti": 3.33, "Sr–Ca": 3.74, "Sr–Sr": 3.76, "Mn–Mn": 3.8, "Mn–Ti": 3.8, "Ti–Ti": 3.8}, "lowest_mixture_of_other_formulas": [{"formula": "Sr2MnTiO6", "space_group": "Fm-3m", "share_of_atoms": 0.5, "formation_energy_eV_per_atom": -3.01, "structure_is_from": "the Materials Project"}, {"formula": "SrMnO3", "space_group": "C222_1", "share_of_atoms": 0.25, "formation_energy_eV_per_atom": -2.551, "structure_is_from": "the Materials Project"}, {"formula": "Ca2Mn3O8", "space_group": "C2/m", "share_of_atoms": 0.163, "formation_energy_eV_per_atom": -2.432, "structure_is_from": "the Materials Project"}, {"formula": "Ca2MnO4", "space_group": "I4_1/acd", "share_of_atoms": 0.087, "formation_energy_eV_per_atom": -2.784, "structure_is_from": "the Materials Project"}], "energy_above_that_mixture_meV_per_atom": 35}, "structure": {"cell": {"a": 7.605, "b": 7.594, "c": 7.659}, "sites": [["Sr", "2c", 0.25, 0.2474, 0.0007], ["Sr", "2c", 0.25, 0.2471, 0.4941], ["Sr", "2c", 0.25, 0.7518, 0], ["Ca", "2c", 0.25, 0.7543, 0.492], ["Mn", "2a", 0, 0, 0.2487], ["Mn", "2a", 0, 0, 0.7451], ["Mn", "2b", 0, 0.5, 0.2482], ["Ti", "2b", 0, 0.5, 0.7441], ["O", "2a", 0, 0, 0.4965], ["O", "2a", 0, 0, 0.9983], ["O", "2b", 0, 0.5, 0.0017], ["O", "2b", 0, 0.5, 0.4925], ["O", "2c", 0.25, 0.53, 0.7406], ["O", "2c", 0.25, 0.478, 0.2476], ["O", "2c", 0.25, 0.9642, 0.7392], ["O", "2c", 0.25, 1.0204, 0.2483], ["O", "4d", -0.0285, 0.7549, 0.7475], ["O", "4d", 0.0257, 0.7507, 0.254]], "relaxed_in": "r²SCAN+U (U = 1.7 eV on Mn and 1.4 eV on Ti)", "before_relaxation": {"source": "a calculated one from the Materials Project", "space_group": "Pma2", "cell": {"a": 7.793, "b": 7.745, "c": 7.743}, "sites": [["Sr", "2c", 0.25, 0.2471, 0], ["Sr", "2c", 0.25, 0.2468, 0.4937], ["Sr", "2c", 0.25, 0.7528, 0.0003], ["Ca", "2c", 0.25, 0.754, 0.4925], ["Mn", "2a", 0, 0, 0.2479], ["Mn", "2a", 0, 0, 0.7456], ["Mn", "2b", 0, 0.5, 0.2475], ["Ti", "2b", 0, 0.5, 0.7446], ["O", "2a", 0, 0, 0.4969], ["O", "2a", 0, 0, 0.9969], ["O", "2b", 0, 0.5, 0.0002], ["O", "2b", 0, 0.5, 0.4935], ["O", "2c", 0.25, 0.5011, 0.7445], ["O", "2c", 0.25, 0.5026, 0.2503], ["O", "2c", 0.25, 0.997, 0.7434], ["O", "2c", 0.25, 0.9975, 0.2503], ["O", "4d", 0.0015, 0.7534, 0.7443], ["O", "4d", 0.0028, 0.7501, 0.2502]]}}, "notes_on_the_results": {"notes": ["DFT reaches this structure both by itself and after a learned potential has taken the relaxation's first steps. No distortion of lower symmetry was looked for, except any that an order of spins or orbitals brings, so the crystal may be unstable against one.", "Through its 12 O, Sr1 shares faces with 6 Sr, 6 Mn and 2 Ti, and corners with 4 Sr and 8 Ca. Through its 12 O, Sr2 shares faces with 2 Sr, 4 Ca, 6 Mn and 2 Ti, and corners with 12 Sr. Through its 12 O, Sr3 shares faces with 4 Sr, 2 Ca, 6 Mn and 2 Ti, and corners with 12 Sr. Through its 12 O, Ca shares faces with 6 Sr, 6 Mn and 2 Ti, and corners with 8 Sr and 4 Ca. Through its 6 O, Mn1 shares faces with 6 Sr and 2 Ca, and corners with 6 Mn (Mn–O–Mn 168 to 180°). Through their 6 O, Mn2 and Mn3 each share faces with 6 Sr and 2 Ca, and corners with 4 Mn (Mn–O–Mn 163 to 180°) and 2 Ti. Through its 6 O, Ti shares faces with 6 Sr and 2 Ca, and corners with 4 Mn and 2 Ti (Ti–O–Ti 166°).", "No other structure of this formula was found to lie lower.", "Occupations of the d shells' natural orbitals, out of 1 for each spin, with U = 1.7 eV on Mn and 1.4 eV on Ti: Mn1, majority 0.99 × 3, 0.46, 0.45 and minority 0.31, 0.30, 0.17, 0.16 × 2; Mn2, majority 0.99 × 3, 0.47, 0.45 and minority 0.32, 0.30, 0.16 × 2, 0.15; Mn3, majority 0.99 × 3, 0.46, 0.45 and minority 0.32, 0.30, 0.16 × 3; Ti, 0.30, 0.28, 0.19 × 3 in both spins.", "Whether the band gap is direct is left open, since the calculated cell is nearly 8 copies of a smaller one, whose bands it folds together."]}, "run_times": {"relaxation_and_ground_state": ["The learned potential PET-OMat, first guess at the structure, which DFT may not use (40 atoms): 13 s on 4 vCPUs (AMD EPYC).", "r²SCAN+U single point, 70 runs (spin-polarised): from 14 s (40 atoms, 3×3×3 k-mesh) to 2.5 min (80 atoms, 36 k-points, light settings) on 16 vCPUs, summing to 55 min.", "r²SCAN+U search for the lowest filling of the orbitals, 2 runs (40 atoms, 8 k-points, spin-polarised, light settings): 82 s to 4.2 min each on 4 vCPUs (AMD EPYC).", "r²SCAN+U relaxation, 4 runs (40 atoms, spin-polarised): from 39 s (36 k-points, 8 steps) to 2.2 min (54 k-points, 6 steps) on 16 vCPUs, summing to 5.4 min.", "r²SCAN+U single point (40 atoms, 54 k-points, light settings): 2.0 min on 16 vCPUs (AMD EPYC).", "r²SCAN+U single point with band energies, 2 runs (40 atoms, 96 k-points, spin-polarised): 46 s (bands at 10 k-points) and 2.3 min (bands at 114 k-points) on 16 vCPUs (AMD EPYC).", "Together these used 18 vCPU-hours."]}}